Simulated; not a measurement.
{"material": "amorphous Nb₅₁Ti₄₉ oxide", "nominal_atomic_percent": {"Nb": 15.67, "O": 69.28, "Ti": 15.05}, "how_its_cells_were_made": "The learned potential PET-MAD-S 1.6 cooled 6 melts of about 102 atoms (starting temperature 3200 to 3800 K) at 71 to 83 K/ps, with its pressure corrected to DFT's, to 45% of their starting temperature, and then to 300 K in a few ps. VASP, in r²SCAN+rVV10 without spin, then relaxed each glass's atoms and volume at 0 K. Springs kept the hot anions from pairing. So fast a quench leaves more disorder than a real glass has, and the composition may really crystallise or unmix.", "cell": "Number 1 of 6. One cell's values scatter about the glass's.", "atoms_in_the_cell": {"Nb": 16, "O": 70, "Ti": 15}, "structure": {"method": "A learned potential's quench, last relaxed in r²SCAN+rVV10 by our DFT code.", "cubic_cell_side_angstrom": 10.901, "positions_angstrom": {"Nb": [[1.02, 1.39, 9.67], [1.33, 8.01, 9.98], [4.76, 2.12, 5.99], [8.15, 5.61, 5.05], [0.79, 8.96, 2.36], [10.83, 4.68, 10.52], [7.49, 9.62, 10.27], [5.22, 9.95, 3.82], [3.32, 5.38, 0.51], [1.03, 5.36, 5.04], [8.32, 2.54, 6.83], [4.0, 8.68, 0.71], [5.4, 3.45, 8.93], [7.96, 6.04, 8.47], [9.73, 1.05, 3.75], [6.76, 6.96, 0.81]], "O": [[10.11, 5.1, 5.0], [2.74, 8.25, 7.24], [8.23, 2.99, 0.12], [4.99, 6.85, 7.42], [5.13, 0.51, 5.17], [8.27, 7.08, 6.95], [5.98, 0.06, 2.44], [1.92, 8.11, 3.49], [8.62, 1.53, 5.18], [7.44, 7.31, 9.77], [9.5, 2.42, 2.6], [7.74, 0.46, 0.0], [9.44, 9.73, 6.33], [3.14, 8.65, 9.79], [1.76, 4.65, 3.45], [0.66, 0.56, 7.63], [6.21, 5.77, 5.23], [1.64, 2.76, 8.5], [6.04, 10.3, 9.19], [6.73, 2.69, 2.11], [4.61, 4.06, 7.2], [8.82, 10.48, 3.04], [4.14, 4.37, 10.0], [1.59, 4.12, 6.27], [4.37, 8.7, 5.25], [8.21, 8.62, 0.95], [7.36, 2.63, 8.62], [8.03, 4.65, 3.52], [1.83, 9.94, 5.7], [0.97, 6.24, 9.61], [10.47, 2.9, 9.95], [4.73, 1.78, 7.96], [2.68, 1.56, 5.99], [2.56, 0.27, 9.25], [5.37, 1.96, 10.28], [0.78, 7.16, 5.66], [6.98, 9.33, 4.36], [6.55, 9.13, 6.92], [4.27, 10.84, 0.37], [4.06, 10.29, 7.63], [8.81, 9.32, 9.0], [3.13, 6.22, 5.32], [2.32, 9.78, 1.27], [6.48, 4.99, 8.96], [4.15, 3.39, 4.62], [8.12, 4.55, 6.78], [4.03, 4.71, 2.02], [2.06, 1.95, 3.08], [0.53, 10.65, 3.18], [4.47, 8.71, 2.54], [8.82, 0.95, 7.91], [4.86, 6.74, 0.43], [0.34, 1.5, 5.01], [0.65, 9.14, 8.55], [10.16, 2.94, 6.94], [4.16, 2.1, 1.85], [1.68, 4.43, 0.43], [0.24, 8.53, 0.44], [9.9, 4.87, 1.1], [6.52, 2.63, 5.99], [3.33, 10.82, 3.47], [1.67, 1.49, 0.51], [7.28, 5.23, 0.95], [10.27, 0.47, 9.89], [6.88, 7.39, 2.58], [9.48, 5.38, 9.21], [2.49, 7.16, 0.8], [10.09, 8.12, 2.8], [5.86, 8.87, 0.27], [8.51, 7.44, 4.55]], "Ti": [[9.96, 10.36, 7.98], [7.99, 8.71, 5.95], [2.18, 10.03, 7.61], [4.53, 0.38, 9.33], [4.79, 8.66, 7.02], [3.13, 3.43, 3.13], [1.93, 0.57, 4.59], [8.33, 8.65, 2.88], [4.67, 5.62, 6.16], [8.2, 3.76, 1.82], [2.84, 0.69, 1.7], [1.01, 2.44, 6.78], [5.78, 1.48, 1.24], [2.35, 8.0, 5.4], [8.71, 1.79, 9.86]]}}, "density": {"method": "The volume that VASP's r²SCAN+rVV10 gave after the learned potential's quench.", "known_error": "It was 4% from the measured density (root mean square) in 45 oxide glasses and dense films.", "g_per_cm3": 4.26}, "thermal_conductivity": {"method": "Calculated by the harmonic theory of Allen and Feldman, in r²SCAN+rVV10 without spin, by our plane-wave PAW DFT code. That relaxed the cell's atoms again at its volume, to 0.003 eV/Å, and found its force constants by perturbation theory, at 500 eV and Γ. They were interpolated to 4×4×4 wavevectors, with the long-ranged forces of the Born charges. A mode's diffusivity sums its couplings to the others by the heat flux, and we gave that sum's delta function a Gaussian's standard deviation of 1.1 meV, which is four spacings of the lower half of the modes. The modes have Bose–Einstein statistics, and the structure is frozen at every temperature. Anharmonicity, the long free paths of sound waves, any electrons' heat and a film's interfaces are left out.", "known_error": "It usually reads low, and it failed its check on films. For about 55 bulk oxide glasses at room temperature, it gave a median 0.8 of the measured value, and 0.65 to 1.1 for eight in ten. About a quarter of those were measured as diffusivities, which we multiplied by our own heat capacities. For 19 oxide and nitride films the median was 0.8 too, but that range was 0.5 to 1.6, and it predicted the changes between one laboratory's films no better than assuming none. In–Zn and In–Ga–Zn oxides read 0.45 to 0.75, and no oxide of Hf or Zr could be checked. Other temperatures are nearly unchecked, and the cold values can be much lower still, as Si₃N₄'s was at 100 K.", "at_300_k_w_per_m_k": 0.954, "along_x_y_and_z_at_300_k_w_per_m_k": [0.96, 0.935, 0.967], "by_temperature_w_per_m_k": {"100 K": 0.457, "150 K": 0.649, "200 K": 0.786, "250 K": 0.883, "300 K": 0.954, "400 K": 1.04, "500 K": 1.1, "600 K": 1.13}}, "dielectric_response": {"method": "Perturbation theory in r²SCAN+rVV10 by our DFT code, on a shifted 2×2×2 mesh, with the ions' part from the harmonic modes at Γ. One soft mode can dominate that part in a cell.", "known_error": "These weren't themselves checked against measurements. In 356 oxide cells both constants were a median 2% above those of a method in VASP, whose static constant erred by about 25% against measured oxides. That one was 1.6 to 1.8 times too high for five of nine films with much La or Zr, and only 0.4 to 0.6 of the four highest measured constants, those of Nb₂O₅, SrTa₂O₆, LaLuO₃ and a bismuth borate.", "electronic_dielectric_constant": 5.17, "static_dielectric_constant": 26.6, "mean_born_charges_e": {"Nb": 6.53, "O": -2.67, "Ti": 5.49}}, "run_times": ["r²SCAN+rVV10 relaxation, perturbation theory with a field and Allen–Feldman sums in our DFT code (101 atoms): 568 s on 16 vCPUs (AMD EPYC)."]}